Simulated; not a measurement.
{"formula": "Ag2AlF5", "space_group": "Cmcm", "property": "band gap under pressure", "method": {"name": "r²SCAN, from cells of slightly less and more volume with the shape and atoms relaxed, at 0 K", "program": "dft", "known_error": "In our tests of r²SCAN on nine mostly stiff crystals without moments, the gap's dE/d ln V was on average 1.0 eV from the measured one and its dE/dP 7 meV per GPa, though a soft crystal's error per GPa can be many times that."}, "notes": ["The remaining notes are on the crystal's structure and ground state.", "r²SCAN puts Cu's and Ag's filled d levels too high, so such a compound's gap is typically 1 to 2 eV too narrow, and can close."], "caution": "Some of these results are doubtful; see the notes after them.", "values": {"gap_slope_with_pressure_meV_per_GPa": 10.2, "gap_slope_with_log_volume_eV": -0.62, "least_direct_gap_slope_with_log_volume_eV": -0.4, "hydrostatic_bulk_modulus_GPa": 61.1}, "structure": {"cell": {"a": 9.39, "b": 6.081, "c": 7.187}, "sites": [["Ag", "8g", 0.1494, 0.5308, 0.25], ["Al", "4a", 0, 0, 0], ["F", "4c", 0, 0.9416, 0.25], ["F", "8e", 0.1915, 0, 0], ["F", "8f", 0, 0.2896, 0.0396]], "relaxed_in": "r²SCAN", "starting_structure": "a calculated one, made by putting other elements into a structure from the Materials Project or the Crystallography Open Database and relaxing it with the learned potential PET-OMat"}, "ground_state": {"method": "r²SCAN", "program": "dft", "energy_above_hull_meV_per_atom": 33, "band_gap_eV": 2.15, "magnetic_order": "none"}, "notes_on_the_results": {"notes": ["With 2% less and more volume (steps of 0.02 in ln V), and the shape and atoms relaxed, the pressure changes by +1.32 and −1.13 GPa, which is a bulk modulus of 61.1 GPa. Each 1% of volume changes a by 0.26%, b by 0.62% and c by 0.12%.", "The r²SCAN gap changes by +13 meV when squeezed and by −12 meV when stretched, so dE/d ln V is −0.62 eV and dE/dP is 10.2 meV per GPa.", "The least direct gap changes by +8 meV when squeezed and by −8 meV when stretched, so its dE/d ln V is −0.40 eV and its dE/dP is 6.6 meV per GPa.", "A small strain leads to a lower energy, so the structure may be unstable, and these results are for it with its symmetry kept.", "A slope of under 1 eV in the volume is within the method's error, so even its sign is unsure.", "The remaining notes are on the crystal's structure and ground state.", "The crystal's relaxation moved far from the starting structure.", "The crystal lies 33 meV per atom above another structure of this formula, one from Alexandria in space group Immm."]}, "run_times": {"this_property": ["r²SCAN relaxation in a fixed cell, 4 runs (16 atoms, 192 k-points): from 13 s (1 step) to 2.6 min (4 steps) on 4 vCPUs, summing to 4.3 min.", "r²SCAN relaxation in a fixed cell, 2 runs (16 atoms, 192 k-points, 3 steps): 11 to 13 s each on 16 vCPUs (AMD EPYC).", "r²SCAN single point with band energies, 3 runs (16 atoms, 48 k-points, bands at 40 k-points): 10 to 11 s each on 4 vCPUs (AMD EPYC), summing to 32 s.", "Together these used 26 vCPU-minutes."]}}